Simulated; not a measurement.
{"formula": "Na3Al(BO3)2", "space_group": "P-3m1", "property": "effective masses", "method": {"name": "r²SCAN without spin–orbit coupling or phonons, as the bare bands' conductivity masses, averaged over each edge's carriers at 300 K", "program": "The DFT code and BoltzTraP2 26.3.1", "known_error": "In our tests against HSE06 with spin–orbit coupling, r²SCAN's mean masses were 8% off for the electrons of 12 semiconductors and 13% off for the holes of nine, which were mostly too light."}, "notes": ["A carrier's mass is the harmonic mean over directions.", "The distance to the next band is the least at one k-point, among the states within 0.1 eV of the edge.", "Values are capped at 50 mₑ. A heavier mass is only rough, and the interpolation's noise can make it far too light.", "The remaining notes are on the crystal's structure and ground state.", "The gap in r²SCAN is typically 20 to 30% too narrow, by our tests."], "values": {"electron_mass_mₑ": 0.55, "electron_masses_by_direction_mₑ": {"in the ab plane": 0.62, "along c": 0.44}, "electron_density_of_states_mass_mₑ": 0.55, "effective_density_of_conduction_states_at_300_K_per_cm3": 1e+19, "conduction_bottom_at": "Γ", "distance_to_the_next_conduction_band_eV": 2.16, "hole_mass_mₑ": 1.6, "hole_masses_by_direction_mₑ": {"in the ab plane": 1.1, "along c": "over 50"}, "hole_density_of_states_mass_mₑ": 3.0, "effective_density_of_valence_states_at_300_K_per_cm3": 1.3e+20, "valence_top_at": "Γ", "distance_to_the_next_valence_band_eV": 0.37}, "structure": {"cell": {"a": 5.003, "c": 5.838}, "sites": [["Na", "1a", 0, 0, 0], ["Na", "2d", "1/3", "2/3", 0.2597], ["Al", "1b", 0, 0, 0.5], ["B", "2d", "1/3", "2/3", 0.6992], ["O", "6i", 0.175, 0.825, 0.7005]], "relaxed_in": "r²SCAN", "starting_structure": "a calculated one from the Alexandria database"}, "ground_state": {"method": "r²SCAN", "program": "dft", "energy_above_hull_meV_per_atom": 52, "magnetic_order": "none"}, "notes_on_the_results": {"notes": ["Holes, whose edge lies at Γ: 1.06 mₑ in the ab plane and 92 along c, with a harmonic mean of 1.58. Their density-of-states mass, with all bands and valleys, is 2.97 mₑ. At the edge's own wavevector, the next band lies 0.42 eV lower. Among the states within 0.1 eV of the edge, that vertical distance falls to about 0.37 eV."]}, "run_times": {"this_property": ["r²SCAN single point with band energies, 3 runs (12 atoms, 100 k-points): from 9 s (bands at 89 k-points) to 12 s (bands at 141 k-points) on 4 vCPUs (Intel Xeon), summing to 33 s.", "r²SCAN single point with band energies, 2 runs (12 atoms, 100 k-points, bands at 320 k-points): 5 to 8 s each on 16 vCPUs (Intel Xeon).", "BoltzTraP2, band interpolation and Boltzmann transport (12 atoms, 3 bands, 257 irreducible k-points): 6 s on 4 vCPUs (AMD EPYC).", "Together these used 6.1 vCPU-minutes."]}}